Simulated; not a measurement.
{"formula": "AcMoO4Br", "space_group": "C2/m", "property": "electric field gradients and quadrupole couplings", "method": {"name": "r²SCAN", "program": "dft", "known_error": "In our tests on 74 crystals, 83 quadrupole couplings of various elements lay typically 10% from the measured ones, and within 25% four times in five, though small ones can be far off."}, "notes": ["The gradients are for atoms at rest. Vzz is the tensor's principal value of largest size. A coupling is the size of eQVzz/h, for the isotope's tabulated quadrupole moment Q (Stone, IAEA, INDC(NDS)-0833, 2021). A site's number counts its element's sites in the structure's order.", "We haven't compared a gradient at Ac with measurement, so the known error doesn't cover it.", "The values leave out spin–orbit coupling.", "The remaining notes are on the crystal's structure and ground state.", "The crystal lies 34 meV per atom above another structure of this formula, one built by analogy with a form of LaMoO₄Br, in space group Pc.", "The gap in r²SCAN is typically 20 to 30% too narrow, by our tests."], "caution": "Some of these results are doubtful; see the notes after them.", "structure": {"cell": {"a": 11.031, "b": 7.738, "c": 7.294, "beta": 105.18}, "sites": [["Ac", "4i", 0.2324, 0, 0.1358], ["Mo", "4i", 0.3656, 0, 0.7411], ["O", "4i", 0.2983, 0, 0.4955], ["O", "4i", 0.4708, 0, 0.2136], ["O", "8j", 0.186, 0.3214, 0.1434], ["Br", "4i", 0.022, 0, 0.7528]], "relaxed_in": "r²SCAN", "starting_structure": "a calculated one from the Alexandria database"}, "values": {"sites": {"Ac": {"Vzz_1e21_V_per_m2": 4.62, "asymmetry": 0.76}, "Mo": {"Vzz_1e21_V_per_m2": 7.01, "asymmetry": 0.34, "isotope": "95Mo", "quadrupole_coupling_size_MHz": 3.73, "highest_NQR_line_MHz": 1.1}, "O1": {"Vzz_1e21_V_per_m2": -2.41, "asymmetry": 0.82, "isotope": "17O", "quadrupole_coupling_size_MHz": 1.49, "highest_NQR_line_MHz": 0.407}, "O2": {"Vzz_1e21_V_per_m2": 2.29, "asymmetry": 0.88, "isotope": "17O", "quadrupole_coupling_size_MHz": 1.42, "highest_NQR_line_MHz": 0.382}, "O3": {"Vzz_1e21_V_per_m2": -2.9, "asymmetry": 0.91, "isotope": "17O", "quadrupole_coupling_size_MHz": 1.8, "highest_NQR_line_MHz": 0.482}, "Br": {"Vzz_1e21_V_per_m2": 6.16, "asymmetry": 0.03, "Vzz_axis": "at 34° to its shortest bond (to Ac)", "isotope": "79Br", "quadrupole_coupling_size_MHz": 46.0, "highest_NQR_line_MHz": 23.0}}}, "ground_state": {"method": "r²SCAN", "program": "dft", "energy_above_hull_meV_per_atom": 34, "magnetic_order": "none"}, "notes_on_the_results": {"notes": ["By Löwdin's projections, Br's p orbital along the axis of Vzz holds 1.75 electrons, and the two across it 1.83 each on average. These counts move charge from anions to cations, so they compare only between sites with like neighbours, and to about 0.03 electron. In our tests an imbalance of under 0.2 electron followed the gradient poorly.", "Where the asymmetry is near 1, Vzz's sign and axis say little."]}, "run_times": {"this_property": ["r²SCAN single point with electric field gradients (14 atoms, 144 k-points): 12 s on 16 vCPUs (Intel Xeon).", "r²SCAN single point (14 atoms, 144 k-points): 17 s on 16 vCPUs (Intel Xeon).", "Together these used 7.7 vCPU-minutes."]}}